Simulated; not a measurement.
{"material": "amorphous SiO₂/largely crystalline HfO₂ with an oxide layer of 50% Lu and 50% Sr", "family": "dipole layers between amorphous silica and largely crystalline hafnia", "design": {"dopant": "Sr", "codopant": "Lu", "share": 50}, "added_cations_1e14_per_cm2": {"Lu": 3.63, "Sr": 3.63}, "method": "Learned potentials made this structure. NEP89 quenched the two films, and PET-MAD relaxed them, and then, with every mass set to 25 u, melted the middle of the stack at 5000 K, held it at 3200 K for 4.5 ps, cooled it to 1400 K in 9 ps and then to 100 K, and relaxed it. r²SCAN at 500 eV (PAW, Γ point, dipole correction) then relaxed it for up to 12 steps, towards 0.12 eV/Å. Atoms tagged 0 stayed where the potentials put them, and those tagged 2 moved as one body. The undoped stacks' and crystalline oxides' values were calculated beforehand in the DFT code, with the same PAW files. A threshold shift is the vacuum step of a blank, which is the same stack with a layer of HfO₂, less this stack's.", "check_against_measurements": "This method missed its check: for six elements, differences between mean shifts were 0.32 V off, where 0.25 was allowed and predicting no change gives 0.44. That supports a large change's direction, and not its size. The other quantities are unchecked. No measured shift was compared for Lu. Measured with Sr alone, in other stacks: the most negative of five caps of unknown dose (Kirsch et al., Applied Physics Letters, 2008), whose shifts were 0.25 to 0.6 V in size (Sivasubramani et al., VLSI Symposium 2007).", "limits": "There is no silicon channel, gate metal or fixed charge, and the layer was put at the interface by hand. The potentials have no explicit long-range electrostatics. PET-MAD's energies favour large dipoles more than r²SCAN's do, so it probably exaggerates differences between layers. The slab's free faces can set its gap. The melt's height is fixed by an assumed volume for each oxide, which the added thickness mostly repeats.", "note": "This is one small glass. Its step scatters from glass to glass by 0.6 to 1.2 V, depending on the layer, so only the mean of many is a prediction. A state's shares are as the DFT code divides it among the atoms, and another division would give other shares.", "zero_of_the_shifts": "The blank only adds HfO₂ to HfO₂, which should shift nothing, yet its vacuum step lies 0.26 ± 0.05 V from that of the stack with no layer, for an unknown cause. So the zero of these shifts is unsure by about that much, and those from the blank were mostly more negative than the measured ones.", "threshold_shift_of_all_cells_V": {"mean": -0.801, "standard_error": 0.08, "cells": 128, "mean_from_the_stack_with_no_layer": -0.537}, "r2SCAN": {"vacuum_step_hafnia_less_silica_eV": 0.491, "slab_gap_eV": 2.49, "highest_filled_state_shares": {"O": 0.94, "Si": 0.0, "Hf": 0.06, "Sr": 0.0, "Lu": 0.0}, "lowest_empty_state_shares": {"O": 0.51, "Si": 0.49, "Hf": 0.0, "Sr": 0.0, "Lu": 0.0}, "threshold_shift_V": -1.909, "largest_force_left_eV_per_angstrom": 0.087, "dopants": {"Lu": {"effective_coordination_number": 5.56, "oxygen_bond_angstrom": 2.214, "share_of_its_oxygens_on_Si": 0.39, "share_of_its_oxygens_on_Hf": 0.7}, "Sr": {"effective_coordination_number": 5.99, "oxygen_bond_angstrom": 2.557, "share_of_its_oxygens_on_Si": 0.7, "share_of_its_oxygens_on_Hf": 0.4}}, "Si_O_Si_bridges": 40, "oxygens_on_one_Si": 15, "O_O_bonds": 0}, "structure_from_the_learned_potentials": {"cell_angstrom": [10.5, 10.5, 29.0], "elements": "O O O O O O Si O O O O O Si Si O O Si O O Si O O Si Si O O O Si O Si Si O O O O O Si O O O Si O O Si Si Si O Si Si Si Si Si O O Si Si O O O O O Si O O Si O O O O O O O Hf O Hf Hf O Hf Hf Hf O Hf O O O O O O O Hf Hf O Hf Hf O O O O Hf O O O Hf O O O O Hf O O O O O Hf O O O Hf Hf Hf O Hf O O O Hf Hf O O O O O O O O O O Hf Hf O O O Hf O Sr O O Sr Sr Lu O Lu O O Lu O O O O Lu Sr O", "tags": "110111010000111101000011111101010110011010100010111110011111100110000001211121212222122121212111212211212112111221112111122221221122122221211122111111111111111111", "positions_angstrom": [[9.883, 2.784, 14.153], [2.512, 7.239, 11.54], [5.738, 10.232, 6.246], [5.054, 7.444, 11.204], [1.145, 3.338, 11.765], [1.066, 9.663, 14.046], [6.43, 6.566, 7.474], [3.442, 7.34, 18.186], [1.25, 0.537, 7.359], [0.655, 1.933, 5.239], [3.642, 8.702, 6.684], [6.142, 5.999, 8.996], [5.001, 3.762, 14.557], [4.896, 6.405, 9.954], [10.044, 1.289, 9.011], [3.849, 8.85, 13.121], [0.728, 7.141, 7.875], [2.013, 1.854, 9.631], [9.621, 7.134, 5.329], [8.644, 1.46, 8.214], [10.139, 5.967, 7.633], [3.02, 0.403, 5.566], [4.731, 3.73, 11.493], [0.75, 10.208, 12.592], [6.548, 9.728, 12.558], [7.825, 2.574, 9.124], [0.076, 6.407, 11.966], [3.057, 8.089, 16.738], [0.461, 9.756, 5.134], [7.124, 9.797, 11.014], [0.999, 1.764, 8.396], [4.345, 4.992, 10.527], [2.16, 6.698, 7.223], [0.901, 7.318, 9.477], [8.648, 2.915, 11.852], [4.944, 6.432, 6.76], [1.363, 0.512, 5.743], [6.174, 3.131, 11.09], [7.781, 1.24, 13.801], [7.773, 0.113, 7.987], [4.369, 10.151, 9.499], [8.379, 9.39, 5.817], [4.703, 4.314, 13.023], [7.14, 9.61, 6.874], [4.124, 10.233, 6.624], [3.674, 7.267, 7.395], [6.611, 3.64, 14.686], [10.28, 2.947, 6.224], [0.922, 7.464, 11.102], [7.21, 10.199, 13.973], [2.081, 2.177, 11.265], [7.573, 2.403, 10.722], [6.117, 10.412, 15.162], [0.056, 8.493, 7.28], [9.87, 8.713, 5.827], [3.714, 8.336, 11.664], [9.889, 0.598, 12.513], [0.572, 9.01, 11.492], [4.495, 4.8, 15.7], [1.998, 7.035, 16.145], [7.995, 8.55, 10.72], [9.252, 5.818, 6.276], [8.962, 2.128, 6.762], [5.847, 10.002, 9.914], [9.11, 1.884, 13.061], [9.746, 4.379, 5.633], [3.961, 7.389, 8.99], [6.796, 8.162, 7.538], [7.65, 5.815, 6.682], [4.055, 0.388, 8.117], [0.745, 3.134, 7.539], [3.348, 9.536, 10.505], [5.19, 6.681, 22.336], [5.462, 4.128, 19.191], [2.678, 3.521, 16.254], [8.684, 0.346, 18.447], [5.189, 2.797, 23.81], [7.095, 8.338, 19.726], [3.439, 4.093, 23.44], [7.634, 5.24, 15.541], [1.69, 2.797, 23.812], [6.941, 9.344, 23.437], [10.44, 0.314, 22.051], [6.939, 2.843, 21.855], [8.195, 9.032, 14.516], [5.192, 8.049, 23.807], [5.189, 10.489, 23.862], [0.007, 7.073, 18.099], [3.438, 2.842, 21.855], [10.15, 2.607, 16.29], [3.44, 9.343, 23.437], [8.678, 1.602, 20.224], [6.937, 4.093, 23.439], [10.265, 3.171, 19.834], [1.516, 1.833, 15.977], [1.883, 9.509, 19.711], [3.44, 0.315, 22.048], [8.668, 9.554, 20.047], [8.688, 6.679, 22.337], [10.443, 8.094, 21.851], [7.461, 9.111, 17.825], [5.293, 6.802, 20.01], [10.44, 9.341, 23.438], [1.674, 6.951, 20.168], [3.441, 5.566, 22.05], [1.801, 1.77, 20.179], [5.087, 1.882, 20.269], [1.689, 6.679, 22.335], [8.564, 4.081, 19.593], [7.006, 1.604, 18.143], [6.648, 6.677, 14.543], [8.69, 8.048, 23.808], [8.689, 10.49, 23.866], [5.078, 5.79, 18.272], [6.702, 6.302, 17.212], [4.433, 8.089, 15.914], [10.44, 2.841, 21.857], [6.946, 2.838, 19.737], [10.412, 8.297, 19.685], [1.512, 5.809, 18.35], [9.248, 5.642, 14.518], [5.191, 1.43, 22.337], [3.441, 8.092, 21.853], [1.689, 5.239, 23.863], [5.189, 5.239, 23.864], [3.548, 8.502, 19.896], [1.69, 1.429, 22.339], [8.691, 2.798, 23.812], [8.92, 0.925, 16.338], [10.367, 9.747, 18.125], [8.686, 5.239, 23.866], [6.938, 5.565, 22.05], [8.668, 7.058, 20.208], [6.943, 8.094, 21.852], [1.689, 8.047, 23.806], [6.942, 0.317, 22.049], [1.69, 10.488, 23.865], [3.443, 3.011, 19.656], [10.439, 4.093, 23.441], [3.306, 4.742, 18.0], [10.306, 1.898, 18.258], [5.271, 9.369, 19.72], [8.692, 1.43, 22.34], [10.437, 5.565, 22.052], [3.563, 6.502, 14.173], [8.369, 3.59, 16.542], [7.664, 0.812, 10.918], [10.446, 8.606, 15.945], [8.255, 7.232, 12.728], [1.671, 0.606, 18.256], [0.838, 4.223, 17.063], [0.38, 4.62, 13.303], [2.026, 4.466, 14.552], [3.694, 2.509, 11.379], [6.526, 8.294, 16.009], [2.517, 9.59, 16.879], [1.418, 4.32, 19.721], [1.93, 0.779, 12.117], [3.246, 2.139, 17.91], [7.036, 1.864, 16.046], [3.292, 0.156, 14.683], [4.254, 2.405, 14.991]]}, "structure_after_r2SCAN": {"cell_angstrom": [10.5, 10.5, 29.0], "elements": "O O O O O O Si O O O O O Si Si O O Si O O Si O O Si Si O O O Si O Si Si O O O O O Si O O O Si O O Si Si Si O Si Si Si Si Si O O Si Si O O O O O Si O O Si O O O O O O O Hf O Hf Hf O Hf Hf Hf O Hf O O O O O O O Hf Hf O Hf Hf O O O O Hf O O O Hf O O O O Hf O O O O O Hf O O O Hf Hf Hf O Hf O O O Hf Hf O O O O O O O O O O Hf Hf O O O Hf O Sr O O Sr Sr Lu O Lu O O Lu O O O O Lu Sr O", "tags": "110111010000111101000011111101010110011010100010111110011111100110000001211121212222122121212111212211212112111221112111122221221122122221211122111111111111111111", "positions_angstrom": [[9.925, 2.87, 14.0], [2.53, 7.288, 11.533], [5.738, 10.232, 6.246], [5.071, 7.461, 11.195], [1.216, 3.436, 11.661], [1.057, 9.752, 13.953], [6.43, 6.566, 7.474], [3.403, 7.406, 18.024], [1.25, 0.537, 7.359], [0.655, 1.933, 5.239], [3.642, 8.702, 6.684], [6.142, 5.999, 8.996], [5.058, 3.868, 14.484], [4.893, 6.427, 9.947], [10.044, 1.293, 9.009], [3.885, 8.936, 13.08], [0.728, 7.141, 7.875], [2.046, 1.866, 9.592], [9.621, 7.134, 5.329], [8.644, 1.46, 8.214], [10.139, 5.967, 7.633], [3.02, 0.403, 5.566], [4.742, 3.79, 11.438], [0.769, 10.294, 12.5], [6.554, 9.81, 12.446], [7.829, 2.636, 9.033], [0.079, 6.496, 11.915], [3.055, 8.172, 16.586], [0.461, 9.756, 5.134], [7.155, 9.866, 10.922], [0.999, 1.764, 8.396], [4.293, 5.024, 10.471], [2.16, 6.698, 7.223], [0.928, 7.34, 9.457], [8.678, 3.0, 11.716], [4.944, 6.432, 6.76], [1.363, 0.512, 5.743], [6.198, 3.259, 10.994], [7.807, 1.329, 13.642], [7.773, 0.113, 7.987], [4.37, 10.221, 9.518], [8.379, 9.39, 5.817], [4.734, 4.396, 12.947], [7.14, 9.61, 6.874], [4.124, 10.233, 6.624], [3.674, 7.267, 7.395], [6.666, 3.77, 14.571], [10.28, 2.947, 6.224], [0.953, 7.536, 11.073], [7.234, 10.294, 13.846], [2.131, 2.242, 11.215], [7.569, 2.491, 10.63], [6.147, 10.508, 15.032], [0.056, 8.493, 7.28], [9.87, 8.713, 5.827], [3.739, 8.381, 11.643], [9.92, 0.692, 12.352], [0.626, 9.095, 11.398], [4.544, 4.898, 15.632], [2.008, 7.137, 15.945], [8.053, 8.643, 10.617], [9.252, 5.818, 6.276], [8.962, 2.128, 6.762], [5.852, 9.997, 9.855], [9.144, 1.971, 12.922], [9.746, 4.379, 5.633], [3.961, 7.389, 8.99], [6.796, 8.162, 7.538], [7.65, 5.815, 6.682], [4.055, 0.388, 8.117], [0.745, 3.134, 7.539], [3.352, 9.557, 10.485], [5.186, 6.769, 22.165], [5.506, 4.215, 18.952], [2.699, 3.603, 16.146], [8.686, 0.426, 18.292], [5.185, 2.885, 23.638], [7.108, 8.405, 19.552], [3.435, 4.181, 23.268], [7.699, 5.346, 15.465], [1.686, 2.886, 23.64], [6.937, 9.432, 23.266], [10.436, 0.402, 21.88], [6.936, 2.931, 21.684], [8.211, 9.116, 14.367], [5.188, 8.137, 23.636], [5.185, 10.577, 23.69], [0.006, 7.16, 17.923], [3.434, 2.93, 21.683], [10.179, 2.67, 16.151], [3.436, 9.432, 23.266], [8.68, 1.687, 20.049], [6.933, 4.181, 23.268], [10.254, 3.248, 19.677], [1.55, 1.93, 15.793], [1.907, 9.593, 19.562], [3.436, 0.403, 21.876], [8.651, 9.64, 19.888], [8.684, 6.767, 22.166], [10.439, 8.182, 21.679], [7.499, 9.191, 17.646], [5.263, 6.872, 19.838], [10.436, 9.429, 23.267], [1.658, 7.032, 19.998], [3.437, 5.654, 21.879], [1.804, 1.868, 20.012], [5.087, 1.994, 20.094], [1.685, 6.767, 22.164], [8.568, 4.168, 19.414], [7.02, 1.691, 17.98], [6.666, 6.726, 14.414], [8.686, 8.136, 23.637], [8.685, 10.578, 23.695], [5.077, 5.882, 18.093], [6.741, 6.414, 17.088], [4.462, 8.177, 15.81], [10.437, 2.929, 21.686], [6.954, 2.929, 19.574], [10.409, 8.372, 19.524], [1.511, 5.902, 18.21], [9.306, 5.766, 14.441], [5.187, 1.518, 22.165], [3.437, 8.18, 21.681], [1.685, 5.327, 23.691], [5.185, 5.327, 23.692], [3.566, 8.58, 19.731], [1.686, 1.517, 22.168], [8.687, 2.887, 23.641], [8.931, 0.999, 16.17], [10.374, 9.834, 17.985], [8.682, 5.327, 23.694], [6.934, 5.653, 21.878], [8.677, 7.139, 20.028], [6.939, 8.182, 21.68], [1.685, 8.136, 23.635], [6.938, 0.405, 21.878], [1.687, 10.577, 23.693], [3.449, 3.1, 19.495], [10.435, 4.181, 23.27], [3.298, 4.82, 17.886], [10.32, 1.975, 18.089], [5.284, 9.442, 19.533], [8.688, 1.519, 22.169], [10.433, 5.654, 21.88], [3.623, 6.577, 14.082], [8.416, 3.67, 16.388], [7.633, 0.9, 10.807], [10.425, 8.68, 15.823], [8.258, 7.294, 12.632], [1.673, 0.682, 18.127], [0.861, 4.298, 16.879], [0.427, 4.713, 13.231], [2.117, 4.554, 14.398], [3.755, 2.528, 11.312], [6.551, 8.379, 15.865], [2.513, 9.669, 16.734], [1.376, 4.417, 19.551], [1.971, 0.858, 12.073], [3.248, 2.217, 17.756], [7.04, 1.956, 15.901], [3.293, 0.274, 14.604], [4.358, 2.49, 14.913]]}, "run_times": ["melt and quench of 2 cells with the learned potential PET-MAD, 64 runs (162 atoms): 1,963 to 6,374 s each on 4 vCPUs (AMD EPYC, Intel Xeon).", "r²SCAN relaxation, 128 runs (162 atoms): 132 to 959 s each on 16 vCPUs (AMD EPYC, Intel Xeon).", "HSE06 single point, 4 runs (162 atoms): 443 to 1,154 s each on 16 vCPUs (AMD EPYC, Intel Xeon)."]}